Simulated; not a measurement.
{"formula": "Sr2Pd4ZnAs3", "space_group": "P-4m2", "property": "optical response and colour of a metal", "method": {"name": "r²SCAN", "program": "dft", "known_error": "In our tests on 21 metals, its reflectance near 633 nm missed the measured one by 4 percentage points in the median, but by 19 to 28 in copper, TiN and AuAl₂, and in an earlier test by 38 in VN."}, "notes": ["The spectrum is that of independent particles, without local fields or spin–orbit coupling. The free electrons' damping isn't calculated, but taken as 0.1 eV. The transitions between bands are smeared by 0.1 eV, and their lifetimes, which would smooth peaks and dips, are left out.", "A reflectance is a flat surface's at normal incidence, and the colour is that of its mirror reflection in daylight. They and ε are means over polarisations. The film is free-standing and has that mean ε, and the sunlight is AM1.5G. The sphere is far smaller than the wavelength, and a value for a range is a mean over photon energy. The dip is the lowest clear local minimum from 390 to 750 nm, and its place is only rough.", "The lowest plasmon is taken as the first energy at which ε₁ rises through zero with an ε₂ under 2, or under 5 if that zero is sharp. The strongest peak of energy loss can lie far higher. Over 8 eV ε₁ often grazes zero, so the plasmon can be many eV wide, and another zero could have counted. Its energy hasn't been tested against measurement."], "values": {"unscreened_plasma_energy_of_free_electrons_eV": 4.02, "least_unscreened_plasma_energy_over_polarisations_eV": 3.06, "polarisation_of_plasmon_and_onset": "across c", "lowest_plasmon_eV": 13.11, "interband_onset_eV": null, "reflectance_percent": {"450 nm": 36, "550 nm": 53, "633 nm": 58, "650 nm": 57}, "permittivity_at_633_nm": {"ε1": -6.3, "ε2": 12}, "dip_in_reflectance": {"wavelength_nm": 410, "reflectance_percent": 28}, "interband_ε2": {"0.5 eV": 59, "0.75 eV": 29, "1 eV": 22, "1.25 eV": 19, "1.5 eV": 19, "2 eV": 11, "3 eV": 5.6, "5 eV": 5.8}, "plasmonic_quality_−ε1/ε2_at_633_nm": 0.51, "colour_CIELAB": {"L*": 78, "a*": -2, "b*": 18, "C*": 18}, "sunlight_absorbed_by_an_opaque_piece_percent": 43, "daylight_through_a_10_nm_film_percent": 45, "width_of_hyperbolic_range_eV": 0.0, "absorption_of_a_small_sphere_in_water_um2_per_um3": {"400 to 700 nm": 30, "700 to 1350 nm": 7.6}, "mean_interband_ε2_from_800_to_2500_nm": 25}, "structure": {"cell": {"a": 4.392, "c": 10.203}, "sites": [["Sr", "2g", 0, 0.5, 0.2476], ["Pd", "1a", 0, 0, 0], ["Pd", "1b", 0.5, 0.5, 0], ["Pd", "2g", 0, 0.5, 0.6227], ["Zn", "1c", 0.5, 0.5, 0.5], ["As", "1d", 0, 0, 0.5], ["As", "2g", 0, 0.5, 0.8687]], "relaxed_in": "r²SCAN", "starting_structure": "a calculated one from the Alexandria database"}, "ground_state": {"method": "r²SCAN", "program": "dft", "energy_above_hull_meV_per_atom": 67, "magnetic_order": "none"}, "notes_on_the_results": {"notes": ["The free electrons' plasma energy is 4.02 eV (4.4 across c and 3.1 along c). The plasmon is given for light polarised across c, where the crystal conducts best. That polarisation's ε₁ first rises through zero at 2.71 eV, but with an ε₂ of 7.8 that is too damped to count as a plasmon. The lowest zero that is sharp, or has little loss, is the plasmon at 13.11 eV. By axis, the lowest plasmons are: none under 8 eV (a zero at 2.71 eV is too damped) across c and 2.83 eV along c.", "Up to 8 eV, the mean ε₂ of the transitions between bands has a local peak of 7.0 at 3.9 eV. For light polarised across c, the ε₂ of the transitions between bands is already over 1 at 0.3 eV, the lowest energy that is looked at, so no onset is given. A clear window, in which it stays under 1 just above the plasmon, is looked for only where the plasmon lies under 5 eV.", "At 633 nm, by axis, ε is −3.2 + 12i across c and −13 + 12i along c. Depending on the polarisation, it reflects 52% across c and 71% along c, a contrast of 19 points.", "Between 0.5 and 5 eV, a small sphere of it in water absorbs with its most prominent peak at 2.62 eV, where its cross-section for each volume is 52 μm² per μm³ and ε is −2.9 + 2.7i for the polarisation that absorbs most. The sphere's plasmon needs ε₁ near −3.5 and a small ε₂.", "From 2.72 eV to 2.82 eV, ε₁ is negative for one polarisation and positive for another, and that is the widest of several such stretches. But to count as hyperbolic it has to be larger in size than ε₂ in both, and no such range is 0.05 eV wide. Within that stretch it comes nearest at 2.81 eV, where ε is 0.32 + 7.4i across c and −0.22 + 2.4i along c."]}, "run_times": {"this_property": ["r²SCAN single point with independent-particle optics (10 atoms, 294 k-points, 147-point k-mesh for the optics, 164 bands, k·p interpolation between the k-points): 2.2 min on 4 vCPUs (AMD EPYC)."]}}